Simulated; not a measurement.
{"formula": "Ag4OF", "space_group": "P2/m", "property": "relaxed structure and formation energy", "method": {"name": "r²SCAN", "program": "dft", "known_error": "On oxides and halides in our tests, it missed measured formation enthalpies by 0.07 eV per atom and volumes by 1% on average. Its competing phases and elements may have used any of our builds. Put on one zero, their energies agreed within 0.13 meV per atom in nine of ten, but about one magnetic run in fifty ended in another state."}, "notes": ["A learned potential took the relaxation's first steps, and DFT finished it. No distortion of lower symmetry was looked for, except any that an order of spins or orbitals brings, so the crystal may be unstable against one.", "The hull is built from a list of measured and predicted phases of these elements, in the same method. Most of those were relaxed by a learned potential and then loosely by DFT, which in a few left the potential's cell as it was.", "In our tests the cohesive energies of 22 transition metals missed by 0.4 eV per atom on average, and a compound carries its elements' errors in proportion.", "The states at the Fermi level are averaged over about 0.1 eV.", "A label such as Ag1 counts that element's sites, in the structure's order.", "The formation energy is relative to fcc Ag, O₂ molecules and F₂ molecules.", "Our list of phases has no other structure of this formula, so none was compared.", "Without a U, r²SCAN can turn an insulating oxide or halide with moments into a metal."], "caution": "Some of these results are doubtful; see the notes after them.", "values": {"formation_energy_eV_per_atom": -0.437, "energy_above_hull_meV_per_atom": 61, "cohesive_energy_eV_per_atom": 2.97, "band_gap_eV": 0.0, "states_at_fermi_level_per_eV_per_atom": 0.21, "unenhanced_sommerfeld_coefficient_mJ_per_K2_per_mol_of_atoms": 0.5, "density_g_per_cm3": 8.9, "volume_Å3_per_atom": 14.5, "magnetic_order": "ferromagnetic", "kind_of_order_is_decided_in_this_method": false, "net_moment_μB_per_formula_unit": 0.18, "dimensions_of_bonding": 3, "is_polar": false, "nearest_neighbours_Å": {"Ag–O": 2.34, "Ag–F": 2.4}, "neighbours": {"Ag1": "1 O at 2.36 Å, 2 F at 2.40 Å and 9 Ag at 2.76 to 3.14 Å", "Ag2": "2 O at 2.34 Å, 1 F at 2.40 Å and 9 Ag at 2.83 to 3.14 Å", "O": "6 Ag (4 at 2.34 and 2 at 2.36 Å) [OAg₆ octahedron, angles 79 to 101°]", "F": "6 Ag at 2.40 Å [FAg₆ octahedron, angles 78 to 102°]"}, "lowest_mixture_of_other_formulas": [{"formula": "Ag2F", "space_group": "P-3m1", "share_of_atoms": 0.5, "formation_energy_eV_per_atom": -0.847, "structure_is_from": "the Materials Project"}, {"formula": "Ag2O", "space_group": "Pn-3m", "share_of_atoms": 0.5, "formation_energy_eV_per_atom": -0.148, "structure_is_from": "the Materials Project"}], "energy_above_that_mixture_meV_per_atom": 61}, "structure": {"cell": {"a": 5.318, "b": 3.032, "c": 5.678, "beta": 108.11}, "sites": [["Ag", "2m", 0.2261, 0, 0.7017], ["Ag", "2n", 0.2539, 0.5, 0.2903], ["O", "1a", 0, 0, 0], ["F", "1e", 0.5, 0.5, 0]], "relaxed_in": "r²SCAN", "before_relaxation": {"source": "a calculated one from the Alexandria database", "space_group": "P2/m", "cell": {"a": 5.442, "b": 3.075, "c": 5.764, "beta": 108.25}, "sites": [["Ag", "2m", 0.2245, 0, 0.7016], ["Ag", "2n", 0.2528, 0.5, 0.2898], ["O", "1a", 0, 0, 0], ["F", "1e", 0.5, 0.5, 0]]}}, "notes_on_the_results": {"notes": ["Through its 1 O and 2 F, Ag1 shares edges with 3 Ag, and corners with 9 Ag (Ag–O/F–Ag 78 to 180°). Through its 2 O and 1 F, Ag2 shares edges with 3 Ag, and corners with 9 Ag (Ag–O/F–Ag 79 to 180°).", "The magnetic order is undecided, since a rougher run with opposed spins, which are slight within the atomic spheres, ended near or below parallel spins and wasn't followed up. DFT often gives a metal weak moments that the real one lacks, so this one's may not be real."]}, "run_times": {"relaxation_and_ground_state": ["The learned potential PET-MAD, first guess at the structure, which DFT may not use (6 atoms): 12 s on 4 vCPUs (AMD EPYC).", "r²SCAN single point, 7 runs (6 atoms): from 10 s (96 k-points, spin-polarised) to 22 s (1,008 k-points) on 4 vCPUs (AMD EPYC), summing to 1.9 min.", "r²SCAN single point, 5 runs (spin-polarised): from 9 s (12 atoms, 252 k-points, light settings) to 18 s (12 atoms, 245 k-points, light settings) on 16 vCPUs (AMD EPYC), summing to 68 s.", "r²SCAN relaxation, 2 runs (6 atoms, 6 steps): 14 s (420 k-points, spin-polarised) and 14 s (1,008 k-points) on 16 vCPUs (AMD EPYC).", "r²SCAN single point with band energies (6 atoms, 1,008 k-points, bands at 638 k-points, spin-polarised): 19 s on 16 vCPUs (AMD EPYC).", "Together these used 39 vCPU-minutes."]}}